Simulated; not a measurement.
{"formula": "InTaO4", "space_group": "P2/c", "property": "point defect", "of": {"defect": "W on Ta's site"}, "method": {"name": "DD-RSH-CAM supercell at one k-point, with the atoms held where r²SCAN left them after a search in PBEsol, and corrected for its size", "program": "VASP 6.6.1, with our DFT code for the band gap and the permittivities, and pydefect 0.10.1 for the correction", "known_error": "Seventeen donors' levels were 0.19 eV from measured ones on average, but the six deeper than 0.1 eV were 0.4 off and the worst 1.7."}, "notes": ["Charges from +1 to −3 were calculated, in a supercell of 96 atoms whose images lie 11.3 Å apart. There, at one mean-value k-point, away from Γ, VASP relaxed 19 defect structures with PBEsol, and then, with r²SCAN, the best at each charge that the defect held. A relaxation stops, often at its first step in the second functional, once it is predicted to gain under 4 meV more in the first or 8 meV in the second, and that gain is counted. One that runs out of steps may have up to 50 meV left. The size correction (after Kumagai and Oba) uses a static permittivity of 15 to 21 by axis.", "Each charge's spin was chosen in PBEsol, at a k-point that splits degenerate levels, so a higher one may be the true one. Only the nearest neighbours are listed, so longer bonds may be left out.", "The remaining notes are on the crystal's structure and ground state.", "In a wide-gap oxide of Ti, V, Nb, Ta, Mo or W, the gap in r²SCAN is typically 0 to 15% below the measured edge of absorption, by our tests."], "caution": "Some of these results are doubtful; see the notes after them.", "values": {"host_band_gap_eV": 6.51, "stable_charges": [1, 0, -1, -2], "transition_levels": [{"charges": "+1/0", "above_valence_band_eV": 4.41, "below_conduction_band_eV": 2.1}, {"charges": "0/-1", "above_valence_band_eV": 5.06, "below_conduction_band_eV": 1.45}, {"charges": "-1/-2", "above_valence_band_eV": 6.25, "below_conduction_band_eV": 0.25}]}, "structure": {"cell": {"a": 4.842, "b": 5.799, "c": 5.168, "beta": 91.31}, "sites": [["In", "2e", 0, 0.1771, 0.25], ["Ta", "2f", 0.5, 0.6732, 0.25], ["O", "4g", 0.2404, 0.1202, 0.5993], ["O", "4g", 0.2856, 0.397, 0.0633]], "relaxed_in": "r²SCAN", "starting_structure": "a measured one from the Crystallography Open Database"}, "ground_state": {"method": "r²SCAN", "program": "our DFT code", "energy_above_hull_meV_per_atom": 0, "magnetic_order": "none"}, "notes_on_the_results": {"notes": ["VASP then ran DD-RSH-CAM on five of the defect's structures and on the perfect cell, with the atoms held. Those are the states that were stable in r²SCAN or might become so, and the hybrid hasn't tested any other charge. The valence-band top is the perfect cell's highest level, moved by r²SCAN's step from its k-point to the true top, and the gap of 6.5 eV is DD-RSH-CAM's by our DFT code. These values leave out spin–orbit coupling, which hardly changes the ground state's gap. DD-RSH-CAM's share of exact exchange falls from 100% at short range to 22% at long range, which is the inverse of the crystal's electronic permittivity, and is half way between at 0.3 Å. Where a band edge is made of d levels whose shell isn't full, DD-RSH-CAM's gap can be far too wide: by 1 to 3 eV in the monoxides from MnO to NiO (Liu et al., 2020, J. Phys.: Condens. Matter 32, 015502). In our tests it is 0.7 eV too wide in TiO₂, whose shell is empty, and in LiCoO₂, whose cobalt has no moment, it is 6.5 eV where HSE06 gives 4.2.", "As the Fermi level rises through the gap, the defect's charge goes from +1 to 0, then −1, then −2. (+1/0) lies 4.41 eV above the valence-band top and 2.10 eV below the conduction-band bottom. (0/−1) lies 5.06 eV above the valence-band top and 1.45 eV below the conduction-band bottom. (−1/−2) lies 6.25 eV above the valence-band top and 0.25 eV below the conduction-band bottom.", "Counting from the valence-band top, the study from r²SCAN's energies, in HSE06's gap of 5.3 eV, has (+1/0) at 4.05 eV; (0/−1) at 4.58 eV; (−1/−2) at 5.21 eV. That puts (+1/0) 1.25 eV, (0/−1) 0.72 eV and (−1/−2) 0.09 eV below HSE06's conduction-band bottom.", "At a charge of +1, it has 6 O at 1.82 to 2.07 Å, where Ta had 6 O at 1.89 to 2.13 Å. At a charge of 0, with one unpaired electron and 89% of the atoms' spin on one W, it has 6 O at 1.89 to 2.11 Å, where Ta had 6 O at 1.89 to 2.13 Å. At a charge of −1, with two unpaired electrons and 89% of the atoms' spin on one W, it has 6 O at 1.93 to 2.12 Å, where Ta had 6 O at 1.89 to 2.13 Å. At a charge of −2, with one unpaired electron and 79% of the atoms' spin on one W, it has 6 O at 1.91 to 2.13 Å, where Ta had 6 O at 1.89 to 2.13 Å, and lies 0.3 Å off the site.", "At a charge of −3, DD-RSH-CAM leaves a force of 1.4 eV/Å, net of any in the perfect cell, on an atom of a localised state that misses being stable by 0.09 eV, so that state might gain up to some tenths of an eV by relaxing.", "Where W has a partly filled d or f shell, its levels are less sure, since its structures and spins are r²SCAN's, and a hybrid too can misplace such a shell. That near the conduction-band bottom, and at so high a charge, (−1/−2) may not lie in the gap at all, given the error of the correction for the cell's size."]}, "run_times": {"this_property": ["Our DFT code, r²SCAN DFPT permittivity and Born charges with their ground state (12 atoms, 72 k-points, further k-points of its own for the field's response): 11 s on 16 vCPUs (Intel Xeon).", "Our DFT code, RPA@r²SCAN dielectric matrix at one q-point with its ground state (12 atoms, 4 k-points, 1,302 empty bands, 150 eV screening cutoff): 17 s on 16 vCPUs (AMD EPYC).", "Our DFT code, DD-RSH-CAM single point (12 atoms, 36 k-points): 28 s on 16 vCPUs (AMD EPYC).", "Our DFT code, DD-RSH-CAM's screened stand-in single point with band energies (12 atoms, 36 k-points, bands at 8 k-points): 66 s on 16 vCPUs (AMD EPYC).", "Our DFT code, r²SCAN single point (12 atoms, 72 k-points): 6 s on 4 vCPUs (AMD EPYC 9R45).", "Our DFT code, HSE06 single point with band energies (12 atoms, 36 k-points, bands at 8 k-points): 49 s on 16 vCPUs (AMD EPYC).", "Our DFT code, r²SCAN single point with band energies (12 atoms, 128 k-points, bands at 4 k-points): 11 s on 4 vCPUs (AMD EPYC).", "Our DFT code, r²SCAN DFPT Γ-point phonons, permittivity and Born charges with their ground state (12 atoms, 72 k-points, further k-points of its own for the field's response): 18 s on 16 vCPUs (AMD EPYC).", "pydefect, finite-size charge corrections, 25 runs: 2 to 3 s each on 4 vCPUs (AMD EPYC), summing to 62 s.", "Its runs, timed or not, include those on the perfect crystal, and the semilocal search for the defect's structures."]}}